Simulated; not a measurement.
{"formula": "Cs2Ba3(P2O7)2", "space_group": "P2_12_12_1", "property": "relaxed structure and ground state", "method": {"name": "PBE", "program": "dft", "in_general": "The crystal is relaxed with density functional theory in a plane-wave PAW code, using PBE, a GGA functional, with spin. DFT starts from a learned potential's guess (PET-MAD or PET-OMat) where that lies near the starting structure, and from the starting structure too where the guess goes far. A few collinear magnetic orders are tried wherever a moment survives, and the relaxation keeps the starting symmetry unless such an order lowers it. All this is at 0 K, for perfectly ordered crystals, without zero-point energy, spin–orbit coupling, a Hubbard U or long-range dispersion forces."}, "structure": {"cell": {"a": 9.062, "b": 9.881, "c": 18.965}, "sites": [["Cs", "4a", 0.0845, 0.1944, 0.1256], ["Cs", "4a", 0.2307, 0.6655, 0.8256], ["Ba", "4a", 0.065, 0.0375, 0.5056], ["Ba", "4a", 0.0856, 0.1542, 0.8853], ["Ba", "4a", 0.2524, 0.6711, 0.1625], ["P", "4a", 0.0184, 0.8713, 0.011], ["P", "4a", 0.1053, 0.9584, 0.7156], ["P", "4a", 0.1176, 0.9542, 0.2952], ["P", "4a", 0.2172, 0.5844, 0.4951], ["O", "4a", 0.0015, 0.4873, 0.7228], ["O", "4a", 0.0353, 0.3011, 0.5567], ["O", "4a", 0.0392, 0.4887, 0.2277], ["O", "4a", 0.048, 0.7677, 0.0696], ["O", "4a", 0.0849, 0.8175, 0.684], ["O", "4a", 0.112, 0.0721, 0.6604], ["O", "4a", 0.1165, 0.7068, 0.5065], ["O", "4a", 0.1201, 0.4619, 0.4575], ["O", "4a", 0.15, 0.9868, 0.3733], ["O", "4a", 0.1428, 0.9738, -0.0014], ["O", "4a", 0.1623, 0.3932, 0.9392], ["O", "4a", 0.1716, 0.8098, 0.2782], ["O", "4a", 0.218, 0.4723, 0.0638], ["O", "4a", 0.2257, 0.0573, 0.2497]], "relaxed_in": "PBE", "starting_structure": "a measured one from the Crystallography Open Database", "before_relaxation": {"space_group": "P2_12_12_1", "cell": {"a": 9.017, "b": 9.606, "c": 18.689}, "sites": [["Cs", "4a", 0.0827, 0.1917, 0.1283], ["Cs", "4a", 0.2325, 0.6683, 0.8304], ["Ba", "4a", 0.0671, 0.0263, 0.5092], ["Ba", "4a", 0.0837, 0.147, 0.8845], ["Ba", "4a", 0.2485, 0.6662, 0.163], ["P", "4a", 0.0193, 0.8733, 0.0101], ["P", "4a", 0.1033, 0.9589, 0.7141], ["P", "4a", 0.1192, 0.9559, 0.2944], ["P", "4a", 0.2122, 0.5924, 0.4945], ["O", "4a", 0.0076, 0.4829, 0.7265], ["O", "4a", 0.0327, 0.3072, 0.5587], ["O", "4a", 0.0329, 0.4915, 0.2318], ["O", "4a", 0.0467, 0.7639, 0.0676], ["O", "4a", 0.0872, 0.817, 0.68], ["O", "4a", 0.1141, 0.0754, 0.6603], ["O", "4a", 0.1149, 0.7193, 0.5041], ["O", "4a", 0.1158, 0.4661, 0.4591], ["O", "4a", 0.1437, 0.9924, 0.3729], ["O", "4a", 0.1456, 0.9754, 0.0007], ["O", "4a", 0.1679, 0.3882, 0.9384], ["O", "4a", 0.1747, 0.8087, 0.2803], ["O", "4a", 0.225, 0.4612, 0.0643], ["O", "4a", 0.2344, 0.0559, 0.2519]]}}, "values": {"volume_Å3_per_atom": 18.46, "density_g_per_cm3": 4.01, "formation_energy_eV_per_atom": -2.621, "band_gap_eV": 4.77, "least_direct_gap_eV": 4.77, "magnetic_order": "none"}, "measured": ["The calculation began from the structure of COD 7037898 (Li et al., Dalton Transactions, 2016, doi:10.1039/c5dt05026j)."], "notes_on_the_results": {"notes": ["Relaxed Cs₂Ba₃(P₂O₇)₂: space group P2_12_12_1, 92 atoms in the primitive cell, 18.46 Å³ per atom, 4.01 g/cm³", "Neighbours: Cs1 has 11 O at 3.00 to 3.66 Å and 4 P at 3.49 to 3.76 Å [1 more O at 3.86 Å]. Cs2 has 10 O at 3.11 to 3.71 Å [1 more O at 3.92 Å]. Ba1 has 8 O at 2.65 to 3.30 Å. Ba2 has 7 O at 2.59 to 3.01 Å [2 more O at 3.69 to 3.73 Å]. Ba3 has 7 O at 2.69 to 2.95 Å [distorted BaO₇ pentagonal bipyramid]. P1, P2 and P4 have 4 O at 1.53 to 1.67 Å. P3 has 4 O (1 at 1.53, 2 at 1.54 and 1 at 1.66 Å) and 1 Cs at 3.49 Å. O1, O2, O4, O6, O10, O11 and O13 have 1 P at 1.53 to 1.54 Å, 2 Ba at 2.65 to 2.99 Å and 1 Cs at 3.22 to 3.56 Å. O3 has 1 P at 1.53 Å, 1 Ba at 2.92 Å and 3 Cs (1 at 3.18, 1 at 3.52 and 1 at 3.62 Å). O5 has 1 P at 1.53 Å, 1 Ba at 2.59 Å and 2 Cs at 3.20 and 3.35 Å. O7 has 1 P at 1.53 Å, 2 Ba at 2.80 and 3.30 Å and 2 Cs at 3.10 and 3.66 Å. O8 and O14 have 2 P at 1.65 to 1.67 Å (130 to 133° apart) and 2 Cs at 3.00 to 3.35 Å. O9 has 1 P at 1.54 Å, 2 Ba at 2.67 and 2.78 Å and 2 Cs at 3.59 and 3.71 Å. O12 has 1 P at 1.54 Å, 2 Ba at 2.69 and 3.01 Å and 1 Cs at 3.16 Å. The shortest Ba–P distance is 3.36 Å.", "Formation energy: −2.621 eV per atom, from bcc Cs (space group Im-3m), bcc Ba (space group Im-3m), black P (space group Cmce; measured enthalpies usually start from red P or else from white P, which lies higher) and O₂ molecules.", "Magnetism: no moments survive from a start with parallel spins.", "Band gap (PBE): 4.77 eV, direct, at Γ."]}, "run_times": {"this_calculation": ["The learned potential PET-MAD, first guess at the structure, which DFT may not use (92 atoms): 31 s on 4 vCPUs (AMD EPYC).", "PBE single point, 2 runs (92 atoms): 48 s (8 k-points, spin-polarised) and 2.4 min (24 k-points) on 16 vCPUs (Intel Xeon).", "PBE relaxation (92 atoms, 8 k-points, 8 steps): 65 s on 16 vCPUs (Intel Xeon).", "PBE single point with band energies, 2 runs (92 atoms, 8 k-points): 96 s (bands at 4 k-points) and 3.3 min (bands at 33 k-points) on 16 vCPUs (Intel Xeon).", "Together these used 2.5 vCPU-hours."]}}